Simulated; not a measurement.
{"formula": "LaNiO3", "space_group": "R-3c", "property": "core-level binding energy in X-ray photoemission", "of": {"line": "La 3d5/2"}, "method": {"name": "r²SCAN+U (U = 2.4 eV on Ni) without the valence electrons' spin–orbit coupling, with a core electron lifted to the Fermi level on one atom in a supercell of 40 atoms, and the valence electrons relaxed (ΔSCF)", "program": "dft", "known_error": "We have set no line with a U against a measurement. Without one, r²SCAN's own energies in crystals with a gap were usually too high, by up to 1.3 eV for a 1s line and 3.8 for others."}, "notes": ["The spins were started in the crystal's ferromagnetic order.", "A real line of La is often split, since a hole can change the filling of the f shell or couple to it, and this gives only one energy for it.", "The energies are the calculation's own, with no measured line to set their scale. In the supercell, the DFT code's search for a lower state of the electrons was off. Satellites, vibrations and surfaces are left out.", "The remaining notes are on the crystal's structure and ground state.", "r²SCAN+U can choose the wrong magnetic order, or give one to a crystal that really has none."], "caution": "Some of these results are doubtful; see the notes after them.", "structure": {"cell": {"a": 5.484, "c": 13.116}, "sites": [["La", "6a", 0, 0, 0.25], ["Ni", "6b", 0, 0, 0], ["O", "18e", 0.446, 0, 0.25]], "relaxed_in": "r²SCAN+U (U = 2.4 eV on Ni)", "starting_structure": "a measured one from the Crystallography Open Database"}, "values": {"binding_energy_from_the_fermi_level_eV": 829.61, "counted_from": "the Fermi level"}, "ground_state": {"method": "r²SCAN+U", "program": "dft", "energy_above_hull_meV_per_atom": 0, "magnetic_order": "ferromagnetic"}, "notes_on_the_results": {"notes": ["A magnetic oxide or halide that has no gap here may be a false metal, whose orbitals can rearrange throughout the supercell once the hole lowers the symmetry, and so make the hole too cheap. A cell of 10 atoms gives the same cost within 0.1 eV, which shows no sign of such a rearrangement. It doesn't tell whether the real crystal has a gap.", "The remaining notes are on the crystal's structure and ground state.", "The Ni ions lie on a symmetry axis and, by a rough count from the net moment, may have their d level partly filled, and no run started from a Jahn–Teller distortion that alternates from ion to ion. So r²SCAN+U could have missed a gap that needs such a distortion, or an order of the orbitals or charges.", "The crystal comes out as a metal with its U, which suits insulators: a U favours moments, and an order of charges or orbitals that would open a gap can be missed."]}, "run_times": {"this_property": ["r²SCAN+U single point (10 atoms, 6×6×6 k-mesh, spin-polarised): 13 s on 4 vCPUs (AMD EPYC).", "r²SCAN+U ΔSCF core-level binding energy from a ground state and a core-hole run, 2 runs (spin-polarised): 31 s (10 atoms, 6×6×6 k-mesh) and 2.5 min (40 atoms, 54 k-points) on 16 vCPUs (AMD EPYC).", "r²SCAN single point (10 atoms, 6×6×6 k-mesh, spin-polarised): 20 s on 4 vCPUs (AMD EPYC).", "r²SCAN ΔSCF core-level binding energy from a ground state and a core-hole run (40 atoms, 54 k-points, spin-polarised): 2.0 min on 16 vCPUs (AMD EPYC).", "Together these used 82 vCPU-minutes."]}}